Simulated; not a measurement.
{"material": "Cu₃Au(111) on LaScO₃(010) (orthorhombic perovskite structure)", "family": "metal films on oxides and halides", "design": {"metal": "Cu3Au(111)", "substrate": "LaScO3(010)"}, "interface": "Cu₃Au(111) on LaScO₃(010) (orthorhombic perovskite structure)", "metal_structure": "L1₂", "model": "A clean film on a clean face, at 0 K. It is strained to a common cell with at least six of its atoms to a layer, and never to a smaller one or a multiple of that, even where the two lattices match, so it usually meets the face at many different sites. The work of adhesion is the work to part them, or twice the metal's surface energy if that is less. The contact angle follows from it by the Young–Dupré equation.", "method": "r²SCAN+rVV10 with PAW at 450 eV, in the DFT code. The learned potential PET-MAD searched for the face's reconstruction and the film's placing, and DFT relaxed the lowest that it found, with the ceramic's lower half held and the film's outer layers rigid. There is no dipole correction. The ceramic's surface energy is that of the lowest reconstruction that PET-MAD found in short searches of the face's smallest cell and of larger ones, by r²SCAN+rVV10, with its own PAW datasets and a smooth cutoff centred on 540 eV. It was relaxed on the slab's top, and the underside's share was taken off, so that the value is for a slab with it on both faces. A longer search might lower it. Each material's crystal, the ceramic's surface energy, the metal's and an insulator's band edges were calculated once beforehand, and aren't among this design's timed runs. The crystals and edges are from the DFT code, and a surface energy whose method isn't given above is from the DFT code.", "check_against_measurements": {"summary": "The work of adhesion was compared with published wetting, mostly read at second hand (Harding 1970, Ogino 1973, Li 1992, Gladkikh 2015, and others). Nearly all is of liquid drops, whose works were divided by 0.78, the median ratio of the liquids' measured tensions to the calculated surface energies. On 46 pairs, changes were 0.73 J/m² off, against 0.84 for predicting none, but changes of substrate alone were no better than predicting none, and Fe, Co and Ni on silica came out about 1 J/m² too low. So the least change is supported only for a change of metal. A single contact angle, fitted to all pairs, does better, at 0.60. Pairs that reacted in the laboratory were left out, though some are allowed here, such as Ti on MgO. The angle was not scored, and the height and the barrier are unchecked. Three pairs that were found later, on Y₂O₃ and BaTiO₃, were missed by 0.4 to 0.6 J/m², and leave those figures nearly as they are. Only 16 of the listed crystals were compared, so the rest are unchecked, as are films of Sb, Bi and compounds.", "properties": {"work of adhesion": {"bar": "missed, with an error in a change of 0.73 J/m² where at most 0.45 was allowed, and 73% of signs right where 80% were needed", "least_change_taken_as_resolved": "0.8 J/m²"}}, "failed": {"a work of adhesion's change between two substrates": "an error in a change of 0.68 J/m², against a bar of 0.45 and 0.60 for predicting no change"}}, "warnings": ["This face is polar, so half of its outermost plane was moved to the slab's other side. A real one may be compensated otherwise.", "The film is perfectly ordered, and none of its elements is let gather at a face. Its contact angle is only formal."], "caution": "Some of these results are doubtful; see the notes after them.", "work_of_adhesion_J_per_m2": null, "work_to_part_J_per_m2": null, "work_to_part_before_sides_relax_J_per_m2": null, "work_to_part_by_PET_MAD_J_per_m2": null, "given_back_as_sides_relax_J_per_m2": null, "contact_angle_degrees": null, "metal_surface_energy_J_per_m2": 1.63, "ceramic_surface_energy_mean_of_both_faces_J_per_m2": 1.75, "first_layer_above_highest_ceramic_atom_angstrom": 2.01, "first_layer_to_nearest_ceramic_atom": {"Au–Sc": {"least_angstrom": 2.76, "mean_angstrom": 3.08, "film_atoms": 4, "film_atoms_near_the_least": 3, "near_means_within_angstrom": 0.35}, "Au–O": {"least_angstrom": 2.53, "mean_angstrom": 3.09, "film_atoms": 4, "film_atoms_near_the_least": 2, "near_means_within_angstrom": 0.35}, "Au–La": {"least_angstrom": 4.05, "mean_angstrom": 4.3, "film_atoms": 4, "film_atoms_near_the_least": 3, "near_means_within_angstrom": 0.35}, "Cu–Sc": {"least_angstrom": 2.6, "mean_angstrom": 3.03, "film_atoms": 12, "film_atoms_near_the_least": 3, "near_means_within_angstrom": 0.35}, "Cu–O": {"least_angstrom": 1.95, "mean_angstrom": 2.86, "film_atoms": 12, "film_atoms_near_the_least": 4, "near_means_within_angstrom": 0.35}, "Cu–La": {"least_angstrom": 3.7, "mean_angstrom": 4.23, "film_atoms": 12, "film_atoms_near_the_least": 5, "near_means_within_angstrom": 0.35}}, "in_the_top_angstrom_of_a_cell_of_the_bare_face": "1 Sc and 2 O, for the reconstruction under the film", "area_angstrom2": 98.2, "film_principal_strains": [0.0779, -0.0482], "angle_as_laid_between_film_shortest_in_plane_bond_and_face_shortest_repeat_degrees": 0.0, "k_mesh": [5, 2, 1], "electron_barrier_with_HSE06_edges_eV": null, "ceramic_HSE06_gap_on_its_mesh_eV": 5.86, "barrier_range_over_the_middle_atoms_eV": null, "barrier_definition": "The bulk's HSE06 conduction edge, lined up on the electrostatic potential at the slab's middle atoms, less the slab's r²SCAN+rVV10 Fermi level. The range is the span of those atoms' line-ups. That span is between single sites of a thin, relaxed slab, and isn't the mean's error. In 173 test designs the innermost atoms alone moved the mean by at most about 0.25 eV.", "bulk_HSE06_and_r2SCAN_edges_seconds_on_16_CPUs": 309, "crystals": ["LaScO₃ is indexed in Pnma, with a = 5.776 Å, b = 8.071 Å, c = 5.665 Å, as DFT relaxed it. It started from the Crystallography Open Database's entry 1532823, which PET-MAD relaxed first.", "Cu₃Au is indexed in Pm-3m, with a = 3.716 Å, as DFT relaxed it. It started from the Crystallography Open Database's entry 9013496, which PET-MAD relaxed first."], "structure_relaxed_by_PET_MAD": {"cell_angstrom": [[5.665, 0.0, 0.0], [0.0, 17.327, 0.0], [0.0, 0.0, 35.521]], "elements": ["Sc", "Sc", "Sc", "O", "O", "O", "O", "O", "O", "La", "La", "La", "La", "La", "La", "O", "O", "O", "O", "O", "O", "O", "O", "O", "O", "O", "O", "Sc", "Sc", "Sc", "Sc", "Sc", "Sc", "O", "O", "O", "O", "O", "O", "La", "La", "La", "La", "La", "La", "O", "O", "O", "O", "O", "O", "O", "O", "O", "O", "O", "O", "Sc", "Sc", "Sc", "Sc", "Sc", "Sc", "O", "O", "O", "O", "O", "O", "La", "La", "La", "La", "La", "La", "O", "O", "O", "O", "O", "O", "O", "O", "O", "O", "O", "O", "Sc", "Sc", "Sc", "Sc", "Sc", "Sc", "O", "O", "O", "O", "O", "O", "La", "La", "La", "La", "La", "La", "O", "O", "O", "O", "O", "O", "O", "O", "O", "O", "O", "O", "Sc", "Sc", "Sc", "Cu", "Cu", "Cu", "Cu", "Cu", "Cu", "Cu", "Cu", "Cu", "Cu", "Cu", "Cu", "Au", "Au", "Au", "Au", "Cu", "Cu", "Cu", "Cu", "Cu", "Cu", "Cu", "Cu", "Cu", "Cu", "Cu", "Cu", "Au", "Au", "Au", "Au", "Cu", "Cu", "Cu", "Cu", "Cu", "Cu", "Cu", "Cu", "Cu", "Cu", "Cu", "Cu", "Au", "Au", "Au", "Au", "Cu", "Cu", "Cu", "Cu", "Cu", "Cu", "Cu", "Cu", "Cu", "Cu", "Cu", "Cu", "Au", "Au", "Au", "Au"], "positions_angstrom": [[2.74, 2.979, 5.5], [2.74, 8.755, 5.5], [2.74, 14.53, 5.5], [1.393, 1.767, 5.837], [1.393, 7.543, 5.837], [1.393, 13.319, 5.837], [1.782, 4.508, 5.894], [1.782, 10.283, 5.894], [1.782, 16.059, 5.894], [2.696, 0.258, 7.429], [2.696, 6.034, 7.429], [2.696, 11.81, 7.429], [0.179, 3.242, 7.424], [0.179, 9.017, 7.424], [0.179, 14.793, 7.424], [3.546, 2.675, 7.278], [3.546, 8.45, 7.278], [3.546, 14.226, 7.278], [4.959, 5.476, 7.501], [4.959, 11.252, 7.501], [4.959, 17.028, 7.501], [1.659, 4.567, 9.017], [1.659, 10.343, 9.017], [1.659, 16.119, 9.017], [1.191, 1.709, 8.992], [1.191, 7.485, 8.992], [1.191, 13.261, 8.992], [2.867, 2.889, 9.463], [2.867, 8.665, 9.463], [2.867, 14.441, 9.463], [5.61, 0.015, 9.402], [5.61, 5.791, 9.402], [5.61, 11.566, 9.402], [3.99, 1.208, 9.883], [3.99, 6.984, 9.883], [3.99, 12.759, 9.883], [4.49, 4.072, 9.923], [4.49, 9.847, 9.923], [4.49, 15.623, 9.923], [2.88, 5.53, 11.47], [2.88, 11.305, 11.47], [2.88, 17.081, 11.47], [5.61, 2.636, 11.471], [5.61, 8.411, 11.471], [5.61, 14.187, 11.471], [2.289, 3.058, 11.447], [2.289, 8.834, 11.447], [2.289, 14.61, 11.447], [0.55, 0.185, 11.461], [0.55, 5.961, 11.461], [0.55, 11.737, 11.461], [4.507, 4.068, 13.063], [4.507, 9.844, 13.063], [4.507, 15.619, 13.063], [3.99, 1.18, 13.063], [3.99, 6.956, 13.063], [3.99, 12.732, 13.063], [0.0, 0.0, 13.481], [0.0, 5.776, 13.481], [0.0, 11.552, 13.481], [2.832, 2.888, 13.481], [2.832, 8.664, 13.481], [2.832, 14.439, 13.481], [1.151, 1.711, 13.891], [1.148, 7.484, 13.903], [1.155, 13.264, 13.895], [1.678, 4.597, 13.88], [1.686, 10.379, 13.875], [1.683, 16.152, 13.878], [2.775, 0.253, 15.496], [2.752, 6.02, 15.507], [2.773, 11.806, 15.494], [0.053, 3.122, 15.494], [0.046, 8.915, 15.509], [0.07, 14.689, 15.502], [3.392, 2.686, 15.506], [3.387, 8.443, 15.498], [3.41, 14.238, 15.502], [5.085, 5.568, 15.514], [5.111, 11.371, 15.506], [5.11, 17.136, 15.517], [1.612, 4.567, 17.008], [1.646, 10.35, 16.997], [1.661, 16.126, 17.002], [1.175, 1.664, 17.041], [1.13, 7.442, 17.081], [1.19, 13.226, 17.045], [2.771, 2.883, 17.578], [2.782, 8.647, 17.553], [2.815, 14.429, 17.569], [0.05, 17.331, 17.524], [-0.018, 5.754, 17.517], [0.039, 11.56, 17.508], [4.035, 1.195, 18.023], [3.973, 6.935, 18.004], [4.047, 12.746, 18.018], [4.455, 4.102, 18.02], [4.503, 9.864, 17.927], [4.523, 15.652, 18.012], [2.928, 5.442, 19.635], [3.029, 11.174, 19.589], [3.04, 16.976, 19.609], [5.508, 2.651, 19.605], [5.555, 8.384, 19.524], [5.599, 14.181, 19.584], [2.093, 3.222, 19.46], [2.139, 8.966, 19.444], [2.163, 14.764, 19.458], [0.754, 0.198, 19.629], [0.608, 5.924, 19.67], [0.731, 11.829, 19.619], [4.419, 4.167, 21.179], [4.655, 9.943, 20.93], [4.713, 15.605, 21.24], [4.304, 1.101, 21.068], [4.257, 7.058, 21.25], [4.194, 12.632, 21.256], [5.707, 17.218, 21.474], [5.563, 5.69, 21.527], [5.682, 11.429, 21.444], [8.98, 16.723, 23.706], [6.042, 29.841, 23.884], [9.418, 25.059, 23.069], [6.374, 20.979, 23.586], [7.754, 18.895, 23.644], [4.831, 32.094, 23.104], [7.723, 27.554, 23.679], [4.888, 22.906, 24.086], [6.534, 16.812, 23.948], [9.135, 29.765, 23.158], [6.468, 25.404, 23.611], [9.229, 21.072, 22.998], [4.863, 18.901, 23.657], [7.568, 31.858, 23.423], [4.813, 27.422, 23.736], [7.703, 23.157, 23.523], [6.274, 18.449, 25.812], [9.43, 31.269, 25.251], [6.375, 27.056, 25.767], [9.028, 22.785, 25.884], [4.875, 20.68, 25.631], [7.842, 16.027, 25.861], [4.878, 29.097, 25.856], [7.791, 24.914, 25.639], [9.149, 18.344, 25.775], [6.334, 31.389, 25.762], [9.098, 27.028, 25.811], [6.462, 22.758, 25.872], [7.829, 20.548, 25.679], [4.889, 16.182, 25.751], [7.838, 29.283, 25.672], [4.888, 24.91, 25.683], [9.159, 19.951, 27.875], [6.327, 32.947, 27.875], [9.159, 28.615, 27.875], [6.327, 24.283, 27.875], [4.911, 17.785, 27.875], [7.743, 30.781, 27.875], [4.911, 26.449, 27.875], [7.743, 22.117, 27.875], [6.327, 19.951, 27.875], [9.159, 32.947, 27.875], [6.327, 28.615, 27.875], [9.159, 24.283, 27.875], [7.743, 17.785, 27.875], [4.911, 30.781, 27.875], [7.743, 26.449, 27.875], [4.911, 22.117, 27.875], [9.159, 17.063, 30.02], [6.327, 30.059, 30.02], [9.159, 25.727, 30.02], [6.327, 21.395, 30.02], [7.743, 19.229, 30.02], [4.911, 32.225, 30.02], [7.743, 27.893, 30.02], [4.911, 23.561, 30.02], [6.327, 17.063, 30.02], [9.159, 30.059, 30.02], [6.327, 25.727, 30.02], [9.159, 21.395, 30.02], [4.911, 19.229, 30.02], [7.743, 32.225, 30.02], [4.911, 27.893, 30.02], [7.743, 23.561, 30.02]]}, "structure_relaxed_by_DFT": {"cell_angstrom": [[5.665, 0.0, 0.0], [0.0, 17.327, 0.0], [0.0, 0.0, 35.521]], "elements": ["Sc", "Sc", "Sc", "O", "O", "O", "O", "O", "O", "La", "La", "La", "La", "La", "La", "O", "O", "O", "O", "O", "O", "O", "O", "O", "O", "O", "O", "Sc", "Sc", "Sc", "Sc", "Sc", "Sc", "O", "O", "O", "O", "O", "O", "La", "La", "La", "La", "La", "La", "O", "O", "O", "O", "O", "O", "O", "O", "O", "O", "O", "O", "Sc", "Sc", "Sc", "Sc", "Sc", "Sc", "O", "O", "O", "O", "O", "O", "La", "La", "La", "La", "La", "La", "O", "O", "O", "O", "O", "O", "O", "O", "O", "O", "O", "O", "Sc", "Sc", "Sc", "Sc", "Sc", "Sc", "O", "O", "O", "O", "O", "O", "La", "La", "La", "La", "La", "La", "O", "O", "O", "O", "O", "O", "O", "O", "O", "O", "O", "O", "Sc", "Sc", "Sc", "Cu", "Cu", "Cu", "Cu", "Cu", "Cu", "Cu", "Cu", "Cu", "Cu", "Cu", "Cu", "Au", "Au", "Au", "Au", "Cu", "Cu", "Cu", "Cu", "Cu", "Cu", "Cu", "Cu", "Cu", "Cu", "Cu", "Cu", "Au", "Au", "Au", "Au", "Cu", "Cu", "Cu", "Cu", "Cu", "Cu", "Cu", "Cu", "Cu", "Cu", "Cu", "Cu", "Au", "Au", "Au", "Au", "Cu", "Cu", "Cu", "Cu", "Cu", "Cu", "Cu", "Cu", "Cu", "Cu", "Cu", "Cu", "Au", "Au", "Au", "Au"], "positions_angstrom": [[2.74, 2.979, 5.5], [2.74, 8.755, 5.5], [2.74, 14.53, 5.5], [1.393, 1.767, 5.837], [1.393, 7.543, 5.837], [1.393, 13.319, 5.837], [1.782, 4.508, 5.894], [1.782, 10.283, 5.894], [1.782, 16.059, 5.894], [2.696, 0.258, 7.429], [2.696, 6.034, 7.429], [2.696, 11.81, 7.429], [0.179, 3.242, 7.424], [0.179, 9.017, 7.424], [0.179, 14.793, 7.424], [3.546, 2.675, 7.278], [3.546, 8.45, 7.278], [3.546, 14.226, 7.278], [4.959, 5.476, 7.501], [4.959, 11.252, 7.501], [4.959, 17.028, 7.501], [1.659, 4.567, 9.017], [1.659, 10.343, 9.017], [1.659, 16.119, 9.017], [1.191, 1.709, 8.992], [1.191, 7.485, 8.992], [1.191, 13.261, 8.992], [2.867, 2.889, 9.463], [2.867, 8.665, 9.463], [2.867, 14.441, 9.463], [5.61, 0.015, 9.402], [5.61, 5.791, 9.402], [5.61, 11.566, 9.402], [3.99, 1.208, 9.883], [3.99, 6.984, 9.883], [3.99, 12.759, 9.883], [4.49, 4.072, 9.923], [4.49, 9.847, 9.923], [4.49, 15.623, 9.923], [2.88, 5.53, 11.47], [2.88, 11.305, 11.47], [2.88, 17.081, 11.47], [5.61, 2.636, 11.471], [5.61, 8.411, 11.471], [5.61, 14.187, 11.471], [2.289, 3.058, 11.447], [2.289, 8.834, 11.447], [2.289, 14.61, 11.447], [0.55, 0.185, 11.461], [0.55, 5.961, 11.461], [0.55, 11.737, 11.461], [4.507, 4.068, 13.063], [4.507, 9.844, 13.063], [4.507, 15.619, 13.063], [3.99, 1.18, 13.063], [3.99, 6.956, 13.063], [3.99, 12.732, 13.063], [0.0, 0.0, 13.481], [0.0, 5.776, 13.481], [0.0, 11.552, 13.481], [2.832, 2.888, 13.481], [2.832, 8.664, 13.481], [2.832, 14.439, 13.481], [1.16, 1.706, 13.904], [1.156, 7.482, 13.91], [1.164, 13.26, 13.905], [1.671, 4.591, 13.892], [1.675, 10.372, 13.889], [1.673, 16.146, 13.892], [2.78, 0.249, 15.49], [2.765, 6.02, 15.494], [2.779, 11.805, 15.486], [0.052, 3.123, 15.49], [0.048, 8.919, 15.491], [0.067, 14.689, 15.492], [3.385, 2.699, 15.521], [3.381, 8.469, 15.506], [3.399, 14.262, 15.516], [5.106, 5.585, 15.523], [5.121, 11.397, 15.516], [5.121, 17.158, 15.532], [1.651, 4.59, 17.057], [1.657, 10.366, 17.033], [1.675, 16.14, 17.046], [1.157, 1.689, 17.098], [1.132, 7.46, 17.112], [1.176, 13.249, 17.092], [2.783, 2.872, 17.581], [2.786, 8.649, 17.547], [2.814, 14.429, 17.568], [0.054, 17.328, 17.522], [0.003, 5.754, 17.505], [0.04, 11.563, 17.5], [4.031, 1.176, 18.04], [3.986, 6.932, 17.992], [4.04, 12.74, 18.017], [4.476, 4.088, 18.012], [4.494, 9.871, 17.926], [4.517, 15.648, 18.021], [2.948, 5.442, 19.587], [3.026, 11.182, 19.565], [3.05, 16.962, 19.609], [5.544, 2.642, 19.584], [5.575, 8.391, 19.487], [5.61, 14.181, 19.567], [2.114, 3.205, 19.485], [2.142, 8.967, 19.456], [2.172, 14.753, 19.49], [0.751, 0.172, 19.633], [0.621, 5.916, 19.658], [0.713, 11.813, 19.618], [4.429, 4.169, 21.189], [4.624, 9.929, 20.944], [4.72, 15.585, 21.293], [4.335, 1.111, 21.145], [4.271, 7.051, 21.221], [4.199, 12.641, 21.303], [5.743, 17.196, 21.474], [5.595, 5.689, 21.5], [5.682, 11.403, 21.426], [8.994, 16.779, 23.644], [6.093, 29.838, 23.82], [9.49, 25.034, 22.999], [6.379, 21.022, 23.549], [7.754, 18.953, 23.569], [4.857, 32.115, 23.139], [7.692, 27.649, 23.624], [4.816, 22.871, 24.029], [6.575, 16.884, 23.916], [9.182, 29.805, 23.168], [6.505, 25.478, 23.577], [9.136, 21.068, 22.888], [4.849, 18.944, 23.575], [7.607, 31.902, 23.442], [4.786, 27.426, 23.689], [7.692, 23.203, 23.502], [6.241, 18.489, 25.744], [9.404, 31.296, 25.343], [6.364, 27.054, 25.702], [9.01, 22.791, 25.833], [4.858, 20.683, 25.57], [7.843, 16.037, 25.788], [4.873, 29.098, 25.765], [7.763, 24.906, 25.624], [9.14, 18.364, 25.697], [6.311, 31.396, 25.694], [9.07, 27.034, 25.739], [6.426, 22.751, 25.787], [7.819, 20.556, 25.623], [4.899, 16.213, 25.666], [7.828, 29.297, 25.634], [4.867, 24.916, 25.594], [9.15, 19.938, 27.79], [6.318, 32.934, 27.79], [9.15, 28.602, 27.79], [6.318, 24.27, 27.79], [4.902, 17.773, 27.79], [7.734, 30.768, 27.79], [4.902, 26.436, 27.79], [7.734, 22.104, 27.79], [6.318, 19.938, 27.79], [9.15, 32.934, 27.79], [6.318, 28.602, 27.79], [9.15, 24.27, 27.79], [7.734, 17.773, 27.79], [4.902, 30.768, 27.79], [7.734, 26.436, 27.79], [4.902, 22.104, 27.79], [9.15, 17.051, 29.936], [6.318, 30.046, 29.936], [9.15, 25.714, 29.936], [6.318, 21.382, 29.936], [7.734, 19.217, 29.936], [4.902, 32.212, 29.936], [7.734, 27.88, 29.936], [4.902, 23.548, 29.936], [6.318, 17.051, 29.936], [9.15, 30.046, 29.936], [6.318, 25.714, 29.936], [9.15, 21.382, 29.936], [4.902, 19.217, 29.936], [7.734, 32.212, 29.936], [4.902, 27.88, 29.936], [7.734, 23.548, 29.936]]}, "notes_on_the_results": {"warnings": ["To fit the cell, the film is strained by over 7% in one direction, far more than a thick film would hold.", "The film wasn't laid on the reconstruction whose surface energy is given, but on a costlier one. On the lower one its height, its structure and any barrier could differ a good deal."], "why_null": "Values of work_of_adhesion_J_per_m2, work_to_part_J_per_m2, work_to_part_before_sides_relax_J_per_m2, work_to_part_by_PET_MAD_J_per_m2, given_back_as_sides_relax_J_per_m2, contact_angle_degrees, electron_barrier_with_HSE06_edges_eV and barrier_range_over_the_middle_atoms_eV that aren't known to be sound are left out."}, "run_times": ["search of a film's placings with PET-MAD (184 atoms): 180 s on 16 vCPUs (AMD EPYC).", "r²SCAN+rVV10 relaxation of a slab, 5 runs (64 to 184 atoms): 122 to 1,749 s each on 16 vCPUs (AMD EPYC).", "r²SCAN+rVV10 levels of a slab (184 atoms): 1,139 s on 16 vCPUs (Intel Xeon)."]}